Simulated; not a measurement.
{"formula": "Mg0.877Zn0.123O", "space_group": "Fm-3m", "property": "random alloy", "of": {"alloy": "Mg1-xZnxO", "x": 0.123}, "method": {"name": "r²SCAN on a special quasirandom cell of 130 atoms, at 0 K and without the entropy of mixing; the gap is HSE06's without spin–orbit coupling, self-consistent on one k-point, plus what a dense mesh adds in the end members, and with degenerate band edges averaged", "program": "The DFT code, and icet 4.0 for the arrangement"}, "notes": ["The distances are means over each shared site's 6 nearest atoms.", "The formation energy is relative to hcp Mg, hcp Zn and O₂ molecules."], "caution": "Some of these results are doubtful; see the notes after them.", "structure": {"cell": {"a": 4.213}, "sites": [[{"Mg": 0.877, "Zn": 0.123}, "4a", 0, 0, 0], ["O", "4b", 0.5, 0.5, 0.5]], "relaxed_in": "r²SCAN", "starting_structure": "one between the relaxed MgO and ZnO, both begun in the structure of MgO, which is a measured one from the Crystallography Open Database"}, "values": {"band_gap_eV": 5.58, "band_gap_with_spin_orbit_eV": 5.57, "gap_type": null, "bowing_at_this_x_eV": null, "end_members_gaps_in_this_structure_eV": {"MgO": 6.54, "ZnO": 2.74}, "mixing_energy_meV_per_atom": -1.4, "interaction_parameter_eV_per_shared_site": -0.025, "formation_energy_eV_per_atom": -2.797, "density_g_per_cm3": 4.03, "volume_Å3_per_atom": 9.35, "volume_above_vegards_law_percent": 0.0, "mean_nearest_neighbour_distances_Å": {"Mg–O": 2.1, "Zn–O": 2.13}}, "ground_state": {"method": "r²SCAN", "program": "dft", "energy_above_hull_meV_per_atom": 11}, "notes_on_the_results": {"notes": ["The valence top has only 1% of its weight at Γ. So the gap is neither direct nor indirect, and may be that of an impurity level within MgO's gap.", "The bowing has no value, since a band edge is unlike the end members'. Taken as they stand, the gaps would give 5.93 eV.", "That figure is of the gap at Γ, which is 6.54 eV in MgO and 3.96 in ZnO.", "Among measured and predicted phases the hull is of MgO (Fm-3m) and ZnO (P6_3mc), and lies 12 meV per atom below the end members in this structure, from which the mixing energy is taken.", "The structure is the supercell's average, in MgO's symmetry, and the atoms lie up to 0.04 Å from its sites. A learned potential took the relaxation's first steps, and DFT finished it."], "on_the_method": {"known_error": "In our tests on crystals other than halides to which it gave 4 to 6 eV, HSE06 missed 14 measured band gaps by 0.4 eV on average, nearly always too narrow, and 28 edges of absorption by as much, either way."}}, "run_times": {"this_property": ["r²SCAN single point, 7 runs (2 atoms): from 5 s (8×8×8 k-mesh, spin-polarised) to 7 s (520 k-points) on 4 vCPUs, summing to 40 s.", "r²SCAN relaxation, 4 runs (2 atoms): from 4 s (432 k-points, 5 steps) to 5 s (7×7×7 k-mesh, 2 steps) on 4 vCPUs, summing to 19 s.", "r²SCAN relaxation (130 atoms, 2×2×2 k-mesh, 4 steps): 64 s on 16 vCPUs (AMD EPYC).", "r²SCAN single point with band energies, 6 runs (2 atoms): from 3 s (8×8×8 k-mesh, bands at 2 k-points) to 6 s (432 k-points, bands at 5 k-points) on 4 vCPUs, summing to 28 s.", "r²SCAN single point with band energies (130 atoms, 1 k-point, bands at 1 k-point): 19 s on 16 vCPUs (AMD EPYC).", "The learned potential PET-MAD, first guess at the structure, which DFT may not use (2 atoms): 15 s on 4 vCPUs (AMD EPYC).", "The learned potential PET-MAD, relaxations of the shaken end members, with the choice of their supercell (130 atoms): 50 s on 4 vCPUs (AMD EPYC).", "HSE06 single point with band energies, 4 runs (2 atoms, bands at 2 k-points): from 5 s (7×7×7 k-mesh) to 8 s (432 k-points) on 16 vCPUs (AMD EPYC), summing to 25 s.", "icet and the learned potential PET-MAD, search for a special quasirandom structure, and its relaxation to start DFT from (130 atoms): 41 s on 4 vCPUs (AMD EPYC).", "r²SCAN+SOC single point with band energies, 2 runs (2 atoms, 65 k-points, bands at 2 k-points): 5 s each on 4 vCPUs (AMD EPYC).", "HSE06 single point with unfolded bands (130 atoms, 1 k-point, bands at 1 k-point): 12 min on 16 vCPUs (AMD EPYC).", "Together these used 3.8 vCPU-hours.", "Its runs, timed or not, include those on its pure end members."]}}